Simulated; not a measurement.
{"series": "Knocking F off a rearranged form of fluorinated wurtzite ZnO(10-10), with F, from atom 142", "what_changes": "the kick's angle from the normal, at one azimuth", "about": "These values are gathered from the members' own records, and the series may have further members that aren't given here. A pair of members is compared in the methods that have both. The methods disagree on it if two put it in opposite orders, each by more than any stated margin, and it's otherwise too close to tell if one is within that margin. Signs are counted likewise. A percentage is null where the mean size is within the margin. Agreement between methods doesn't show that they're right.", "quantities": [{"quantity": "the least kick that takes it off, in eV", "methods_and_checks": ["Molecular dynamics in r²SCAN in VASP, on few k-points, with each threshold found to within 3%. Where surfaces are compared, each has one site, chosen for its few bonds to the host, and beside a foreign atom if any is. It needn't be the easiest site. A group's atoms all get the same velocity, and the threshold for a recoil of just one of them could be quite different. A sample was searched again in other functionals. Three thresholds in r²SCAN were checked against electron-beam damage. A threshold's largest part is the energy to free an atom, which was checked by 24 elements' cohesive energies, without zero-point or spin–orbit terms. In r²SCAN those are a mean of 0.36 eV (6%) off, and the differences between elements 0.51 eV (25%), of which 94% have the right sign. The three thresholds meet the marks that were set beforehand, and those differences miss theirs, of 20%. Neither check has a surface of this sort, so it's unchecked."], "members": [{"member": "0°", "r²SCAN": 5.73}, {"member": "25°", "note": "After a weaker kick it comes back while moving fast sideways, and might then bounce off.", "r²SCAN": 6.52}, {"member": "50°", "note": "After a weaker kick it comes back while moving fast sideways, and might then bounce off.", "r²SCAN": 9.51}]}, {"quantity": "the frozen removal energy, in eV", "methods_and_checks": ["In VASP, on few k-points. The energy to take the kicked atoms far away with every atom frozen, theirs and the slab's, as single points on the r²SCAN structure. The slab and the free atoms are each neutral, and each the lowest that a few starting spins led to. The other methods start from r²SCAN's electronic states, and only rVV10 has long-range dispersion. Nothing relaxes, so it's more than a desorption energy. It can't be measured."], "members": [{"member": "0°", "r²SCAN": 5.56, "r²SCAN+rVV10": 5.59, "PBEsol": 5.54, "RPBE": 4.99, "HSE06": 5.47}, {"member": "25°", "r²SCAN": 5.56, "r²SCAN+rVV10": 5.59, "PBEsol": 5.54, "RPBE": 4.99, "HSE06": 5.47}, {"member": "50°", "r²SCAN": 5.56, "r²SCAN+rVV10": 5.59, "PBEsol": 5.54, "RPBE": 4.99, "HSE06": 5.47}], "agreement": {"margin": 0.1, "all methods": {"on_each_member's_sign": {"agree": 3, "disagree": 0}, "on_each_pair's_order": {"agree": 0, "disagree": 0, "too_close_to_tell": 3}}, "r²SCAN+rVV10 against r²SCAN": {"on_each_member's_sign": {"agree": 3, "disagree": 0}, "on_each_pair's_order": {"agree": 0, "disagree": 0, "too_close_to_tell": 3}, "mean_difference": 0.03, "mean_absolute_difference_as_percent_of_the_mean_size": 0.5, "mean_absolute_difference_in_changes_between_members_as_percent_of_their_mean_size": null}, "PBEsol against r²SCAN": {"on_each_member's_sign": {"agree": 3, "disagree": 0}, "on_each_pair's_order": {"agree": 0, "disagree": 0, "too_close_to_tell": 3}, "mean_difference": -0.02, "mean_absolute_difference_as_percent_of_the_mean_size": 0.4, "mean_absolute_difference_in_changes_between_members_as_percent_of_their_mean_size": null}, "RPBE against r²SCAN": {"on_each_member's_sign": {"agree": 3, "disagree": 0}, "on_each_pair's_order": {"agree": 0, "disagree": 0, "too_close_to_tell": 3}, "mean_difference": -0.57, "mean_absolute_difference_as_percent_of_the_mean_size": 10.3, "mean_absolute_difference_in_changes_between_members_as_percent_of_their_mean_size": null}, "HSE06 against r²SCAN": {"on_each_member's_sign": {"agree": 3, "disagree": 0}, "on_each_pair's_order": {"agree": 0, "disagree": 0, "too_close_to_tell": 3}, "mean_difference": -0.09, "mean_absolute_difference_as_percent_of_the_mean_size": 1.6, "mean_absolute_difference_in_changes_between_members_as_percent_of_their_mean_size": null}}}]}